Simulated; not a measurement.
{"formula": "La3GaP", "space_group": "C2/m", "property": "orbital make-up of the electronic states", "method": {"name": "r²SCAN+rVV10, with Löwdin's projections of the states", "program": "our DFT code", "known_error": "In our tests on 61 crystals, our DFT code and VASP agreed within 0.05 eV on a centre and 1 point on a share nine times in ten, but another choice of orbitals often changes a share by 10 to 60% of itself, and typically moves a centre by 0.1 eV, or by 0.3 for an early metal's d and 0.7 for a metal's p."}, "notes": ["Our DFT code projects the states on free atoms' orbitals, made orthogonal by Löwdin's method, and our own script averages over energy, so counts and shares are approximate.", "A shell's centre is the mean energy of the middle 80% of its filled states, over all its element's atoms, and its marks are the means around their 10% and 90% points. Its count includes its share of the bonds, so a formally empty shell has one too.", "Energies are from the Fermi level, and states are counted down to −12 eV, or −17 for La 5d, Ga 4s, Ga 4p and P 3p. A shell may have gaps between its marks, so its centre is a mean and needn't be a level. Weight in a distant band can pull a mark far out, and the centre too.", "Densities of states are of both spins, and are converged to about 5%, except beside narrow peaks and in dips. Those at the Fermi level are averaged over about 0.1 eV, so beside a steep edge they take in its tail.", "The rest of the states lies in shells that aren't named, such as most elements' outer s, or in no orbital, as between the atoms. Most metals' empty p shells aren't projected on, so their neighbours' counts and shares take in part of that weight.", "The d shell of La is wide enough to take in part of the neighbours' states, so its weight in the filled states and at the Fermi level can be too high.", "The f shell of La is empty in the free atom, so its count is mixed in from other states, and its weight in the filled states and at the Fermi level depends much on the projection.", "The remaining notes are on the crystal's structure and ground state.", "r²SCAN+rVV10 can give a metal moments that are too large, or that the real one lacks, and can choose the wrong order."], "caution": "The crystal's structure or ground state is in some doubt; see the notes after the results.", "structure": {"cell": {"a": 15.059, "b": 4.335, "c": 9.495, "beta": 95.07}, "sites": [["La", "4i", 0.0323, 0, 0.3026], ["La", "4i", 0.2322, 0, 0.6594], ["La", "4i", 0.3683, 0, 0.0398], ["Ga", "4i", 0.4137, 0, 0.454], ["P", "4i", 0.1954, 0, 0.1541]], "relaxed_in": "r²SCAN+rVV10", "starting_structure": "a calculated one from the Alexandria database"}, "values": {"filled_shells": {"La 5d": {"electrons_per_atom": 2.1, "centre_eV": -1.56, "lower_mark_eV": null, "upper_mark_eV": -0.2}, "La 4f": {"electrons_per_atom": 0.1, "centre_eV": -1.37, "lower_mark_eV": -4.2, "upper_mark_eV": -0.2}, "Ga 4s": {"electrons_per_atom": 1.2, "centre_eV": -5.68, "lower_mark_eV": -6.7, "upper_mark_eV": -3.9}, "Ga 4p": {"electrons_per_atom": 2.2, "centre_eV": -1.11, "lower_mark_eV": -3.8, "upper_mark_eV": -0.2}, "P 3p": {"electrons_per_atom": 3.7, "centre_eV": -2.6, "lower_mark_eV": -3.2, "upper_mark_eV": -1.7}}, "states_at_the_fermi_level_per_eV_per_atom": 0.72, "mean_states_per_eV_per_atom_in_ranges_from_the_fermi_level": {"−1.5 to 0 eV": 0.88, "−0.3 to 0 eV": 0.97, "0 to 0.3 eV": 0.62, "0 to 1.5 eV": 0.88}, "shares_at_the_fermi_level_percent": {"La 5d": 66, "Ga 4p": 15, "La 4f": 6, "P 3p": 3, "the rest": 9}, "states_at_the_fermi_level_per_eV_per_atom_of_its_element": {"La 5d": 0.79, "La 4f": 0.071, "Ga 4s": 0.015, "Ga 4p": 0.54, "P 3p": 0.11}}, "ground_state": {"method": "r²SCAN+rVV10", "program": "our DFT code", "energy_above_hull_meV_per_atom": 87, "magnetic_order": "antiferromagnetic", "kind_of_order_is_decided_in_this_method": false}, "notes_on_the_results": {"notes": ["Part of La 5d lies far down, among the s bands, which pull its lower mark down to −5.5 eV, so that isn't given as a value.", "Within 1.5 eV of the Fermi level the density of states, per eV and atom and averaged over about 0.1 eV, is highest (1.22) at −1.10 eV. It stays above half of that from −1.28 to +0.18 eV. Within 1.5 eV of the Fermi level it is lowest (0.30) at the lower end of that range.", "The remaining notes are on the crystal's structure and ground state.", "The magnetic order is undecided, since the lowest states are too close to rank with confidence."]}, "run_times": {"this_property": ["Our DFT code, r²SCAN+rVV10 single point with density of states (20 atoms, 96 k-points, 525-point k-mesh for the density of states, spin-polarised): 18 min on 16 vCPUs (Intel Xeon)."]}}